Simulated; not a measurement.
{"formula": "BaCrP2O7", "space_group": "P-1", "property": "band gap", "method": {"name": "HSE06, without phonons or spin–orbit coupling", "program": "dft", "known_error": "In our tests on 44 magnetic insulators of 3d metals, HSE06 missed the measured gap, mostly an edge of absorption, by 0.7 eV on average, and was usually too wide."}, "notes": ["Whether the gap is direct is judged in the zone of the magnetic cell, which is twice as large as the crystal's primitive cell and folds its bands.", "Excitations within a partly filled d shell can absorb light far below this gap.", "The remaining notes are on the crystal's structure and ground state.", "r²SCAN+U can choose the wrong magnetic order, or give one to a crystal that really has none."], "structure": {"cell": {"a": 5.367, "b": 7.341, "c": 7.6, "alpha": 76.59, "beta": 90.27, "gamma": 86.14}, "sites": [["Ba", "2i", 0.2226, 0.229, 0.4273], ["Cr", "2i", 0.2052, 0.3509, 0.8998], ["P", "2i", 0.2762, 0.8232, 0.9022], ["P", "2i", 0.2865, 0.7352, 0.2897], ["O", "2i", 0.0643, 0.6117, 0.3006], ["O", "2i", 0.0679, 0.6869, 0.907], ["O", "2i", 0.2345, -0.0002, 0.7591], ["O", "2i", 0.2645, 0.8818, 0.0956], ["O", "2i", 0.2749, 0.8469, 0.4333], ["O", "2i", 0.4675, 0.2806, 0.1014], ["O", "2i", 0.4665, 0.3833, 0.7031]], "relaxed_in": "r²SCAN+U (U = 1 eV on Cr)", "starting_structure": "a measured one from the Crystallography Open Database"}, "values": {"band_gap_eV": 4.67, "gap_type": "indirect", "least_direct_gap_eV": 4.73, "sizes_of_the_largest_moments_within_atomic_spheres_μB": {"Cr": 3.14}}, "ground_state": {"method": "r²SCAN+U", "program": "dft", "energy_above_hull_meV_per_atom": 1, "band_gap_eV": 2.84, "magnetic_order": "antiferromagnetic"}, "run_times": {"this_property": ["HSE06 single point with band energies (44 atoms, 12 k-points, bands at 2 k-points, spin-polarised): 10 min on 16 vCPUs (AMD EPYC)."]}}